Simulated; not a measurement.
{"formula": "ScMn2", "space_group": "Cmcm", "property": "magnetic moments under pressure", "method": {"name": "r²SCAN, from cells of slightly less and more volume with the shape and atoms relaxed, at 0 K", "program": "dft", "known_error": "In our tests of r²SCAN on three strongly magnetic metals, the net moment's fall with pressure was within 12% of the measured one in two of them, but three times too small in YFe₂, and in 29 crystals whose d ln m/d ln V was 1 or more, another meta-GGA found no magnetic order in half, and typically differed by a factor of two in the rest."}, "notes": ["r²SCAN can give V, Cr or Mn moments that are too large, or that the real metal lacks, and may then make it far too soft. In one test, on ten metals in which a third or more of the atoms were of those elements and had at least 1 μB, three bulk moduli were 24 to 43% below the measured ones, and the rest within 18%.", "The remaining notes are on the crystal's structure and ground state.", "A non-collinear magnetic order, of which none was calculated, may be lower.", "r²SCAN can give a metal moments that are too large, or that the real one lacks, and can choose the wrong order.", "r²SCAN's large moments on Mn made several metals' volumes over 5% too large in our tests."], "caution": "The crystal's structure or ground state is in some doubt; see the notes after the results.", "structure": {"cell": {"a": 5.269, "b": 8.969, "c": 8.498}, "sites": [["Sc", "8f", 0, 0.3296, 0.0634], ["Mn", "4a", 0, 0, 0], ["Mn", "4c", 0, 0.8122, 0.25], ["Mn", "8g", 0.2488, 0.5684, 0.25]], "relaxed_in": "r²SCAN", "starting_structure": "a calculated one from the Materials Project"}, "values": {"log_moment_slope_with_log_volume": 1.01, "hydrostatic_bulk_modulus_GPa": 65.7}, "ground_state": {"method": "r²SCAN", "program": "dft", "energy_above_hull_meV_per_atom": 7, "magnetic_order": "ferrimagnetic"}, "notes_on_the_results": {"notes": ["With 2% less and more volume (steps of 0.02 in ln V), and the shape and atoms relaxed, in the same magnetic order, the pressure changes by +1.37 and −1.26 GPa, which is a bulk modulus of 65.7 GPa. Each 1% of volume changes a by 0.29%, b by 0.37% and c by 0.34%.", "The integral of the spin density's size, which is 2.54 μB per atom, changes by −2.05% when squeezed and by +2.00% when stretched, so d ln m/d ln V is 1.01. The net moment changes by +0.013 and −0.007 μB per formula unit.", "The remaining notes are on the crystal's structure and ground state.", "The crystal's relaxation began in space group P6_3/mmc with 12 atoms in the primitive cell, and didn't keep that symmetry.", "The crystal lies 7 meV per atom above another structure of this formula, one built by analogy with a form of ScFe₂, in space group Fd-3m.", "Its opposed Mn moments are equal, as in an antiferromagnet, and it counts as ferrimagnetic only because no symmetry relates their sites.", "Against the structure on which the magnetic orders were first compared, the lowest one's relaxation strains the crystal by up to 3.5% and shifts atoms by up to 0.16 Å."]}, "run_times": {"this_property": ["r²SCAN relaxation in a fixed cell, 8 runs (12 atoms, 500 k-points, spin-polarised): from 30 s (1 step) to 61 s (4 steps) on 16 vCPUs (AMD EPYC), summing to 6.0 min."]}}